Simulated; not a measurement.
{"formula": "V2Zn", "space_group": "Fmmm", "property": "magnetic ground state among collinear orders", "method": {"name": "r²SCAN", "program": "dft", "known_error": "On metals of V to Ni other than oxides and halides in our tests, it told rightly whether a magnet has a net moment or is an antiferromagnet in 82 of 96, made strong magnets' net moments 14% too large on average, and gave moments to 13 of 22 that have no magnetic order. Its competing phases and elements may have used any of our builds. Put on one zero, their energies agreed within 0.13 meV per atom in nine of ten, but about one magnetic run in fifty ended in another state."}, "structure": {"cell": {"a": 3.181, "b": 3.97, "c": 12.708}, "sites": [["V", "8i", 0, 0, 0.3301], ["Zn", "4a", 0, 0, 0]], "relaxed_in": "r²SCAN", "starting_structure": "a calculated one from the Alexandria database"}, "values": {"magnetic_order": "none", "kind_of_order_is_decided_in_this_method": true, "net_moment_μB_per_formula_unit": 0.0}, "ground_state": {"method": "r²SCAN", "program": "dft", "energy_above_hull_meV_per_atom": 0}, "notes_on_the_results": {"notes": ["No lower state came from starting with parallel or opposed spins."]}}